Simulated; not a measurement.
{"formula": "Au3AsS3", "space_group": "R3c", "property": "piezoelectric response", "method": {"name": "r²SCAN, from the Berry phases and stresses of strained cells, the Born charges and the vibrations at Γ, at 0 K", "program": "dft", "known_error": "In our tests of r²SCAN on three crystals like wurtzite, d₃₃ was 2 to 20% from the measured one, and a soft crystal's coefficients, or those whose electrons' and atoms' parts largely cancel, can be much further off."}, "notes": ["The coefficients are the independent ones of one domain, in Voigt's notation, with x along a and y in the plane of a and b. e is for a held strain, and d for a free crystal. Both change sign in the inverted crystal.", "The values leave out spin–orbit coupling.", "The remaining notes are on the crystal's structure and ground state.", "The gap in r²SCAN is typically 20 to 30% too narrow, by our tests."], "caution": "The crystal's structure or ground state is in some doubt; see the notes after the results.", "values": {"largest_longitudinal_e_C_per_m2": 0.39, "largest_longitudinal_d_pC_per_N": 12.8, "largest_shear_d_pC_per_N": 12.5, "size_of_hydrostatic_d_pC_per_N": 6.9, "largest_longitudinal_g_mV_m_per_N": 158, "largest_thickness_coupling_k2_percent": 4.3, "largest_shear_thickness_coupling_k2_percent": 1.5, "largest_clamped_film_e31f_C_per_m2": 0.11, "largest_harvesting_figure_GPa": 0.14, "e_C_per_m2": {"e15": -0.13, "e22": -0.02, "e31": -0.16, "e33": -0.39}, "d_pC_per_N": {"d15": -10.0, "d22": -1.6, "d31": 2.9, "d33": -12.8}, "elastic_constants_GPa": {"C11": 49.0, "C12": 26.5, "C13": 29.7, "C33": 44.1, "C44": 14.0, "C14": 2.1}}, "structure": {"cell": {"a": 10.879, "c": 9.099}, "sites": [["Au", "18b", 0.0421, 0.4485, 0], ["As", "6a", 0, 0, 0.1219], ["S", "18b", 0.2104, 0.0899, 0.4914]], "relaxed_in": "r²SCAN", "starting_structure": "a guess, made by putting other elements into another crystal's structure, and relaxing or resizing it with learned potentials"}, "ground_state": {"method": "r²SCAN", "program": "dft", "energy_above_hull_meV_per_atom": 25, "magnetic_order": "none"}, "notes_on_the_results": {"notes": ["The longitudinal e is largest in size along c, at −0.39 C/m². Of that, −0.14 comes from the electrons with the atoms held, and −0.25 from the atoms' shifts.", "A plate's most nearly longitudinal thickness vibration has a coupling k² of up to 4.3%, with the plate's normal along c. Along it, the static permittivity with the cell held is 8.7, and the stiffness against stretching is 44 GPa. A shear thickness vibration's k² is up to 1.5%, with the normal along (x, y, z) = (0.00, −0.99, 0.12). Its motion is along (x, y, z) = (0.00, 0.20, 0.98), with an e of 0.13 C/m² in size and a stiffness at zero field of 13.0 GPa. The static permittivity along that normal is 9.6.", "In a film that its substrate holds in the plane, the transverse coefficient e₃₁,f, which is the charge on its faces for a stretch in the plane, is up to 0.11 C/m² in size, with the film's normal along (x, y, z) = (0.00, 0.30, 0.95). With that normal, e₃₁,f is +0.11 C/m² for a stretch along (x, y, z) = (1.00, 0.00, 0.00), against +0.09 for one across that. Of the +0.11, +0.10 comes from the electrons with the atoms held, and +0.01 from the atoms' shifts. The harvesting figure e₃₁,f²/ε is up to 0.14 GPa, with the normal along (x, y, z) = (0.00, 0.28, 0.96), where the film's relative permittivity is 9.1.", "In size, the largest longitudinal d is 12.8 pC/N, along c. The largest voltage coefficient g of a plate with electrodes on its faces, which is d over the free crystal's permittivity, both along its normal, is 158 mV m/N, along c. The largest shear coefficient of any cut is 12.5 pC/N in size, with the field along (x, y, z) = (0.00, −0.80, 0.60), and the shear in a plane that contains the field. The hydrostatic coefficient, which is the polarisation that an equal pressure on all sides gives, is 6.9 pC/N in size. For a field along the polar axis, in whichever sense gives the larger result, the least of the three principal strain coefficients is −2.9 pC/N.", "The remaining notes are on the crystal's structure and ground state.", "Learned potentials relaxed some other structures of this formula and put them higher, and DFT didn't calculate them, so one may still be lower."]}, "run_times": {"this_property": ["r²SCAN DFPT Γ-point phonons, permittivity and Born charges with their ground state (14 atoms, 54 k-points, further k-points of its own for the field's response): 2.0 min on 16 vCPUs (Intel Xeon).", "r²SCAN single point with Berry-phase polarisation, 5 runs (14 atoms, 4×4×4 k-mesh): 9 to 39 s each on 4 vCPUs, summing to 2.0 min.", "Together these used 40 vCPU-minutes."]}}